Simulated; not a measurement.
{"formula": "Y4Fe3In16", "space_group": "P4/mmm", "property": "Bader charges", "method": {"name": "r²SCAN, with Bader's analysis of the density", "program": "our DFT code", "known_error": "In our tests on over 100 crystals, our DFT code's and VASP's mean charges of an element differed by 0.01 e in the median, and by about 0.3 e at most, in perchlorates, where our DFT code's match a calculation with all the electrons."}, "notes": ["Sites are numbered by element in the order of the structure's list, and are given only where an element's atoms differ by 0.05 e or more.", "A Bader charge is not an oxidation state: in a salt it's usually smaller, and in an alloy it also counts how the atoms share the space.", "Our own script averages the atoms' charges, and gives any maximum of the density on a bond between two like atoms of a non-metal or metalloid to those atoms.", "Electrons between the atoms, as in an electride, count as an atom's unless the density has a maximum there.", "The remaining notes are on the crystal's structure and ground state.", "r²SCAN puts the magnetic metals Cr, Fe and Co too low in energy beside many of their compounds, so one that has been made can seem unstable, most of all where that element is among its competing phases.", "r²SCAN can give a metal moments that are too large, or that the real one lacks, and can choose the wrong order."], "caution": "The crystal's structure or ground state is in some doubt; see the notes after the results.", "structure": {"cell": {"a": 6.59, "c": 12.205}, "sites": [["Y", "4i", 0, 0.5, 0.1912], ["Fe", "1a", 0, 0, 0], ["Fe", "2e", 0, 0.5, 0.5], ["In", "2g", 0, 0, 0.2133], ["In", "2h", 0.5, 0.5, 0.1961], ["In", "4j", 0.2755, 0.2755, 0], ["In", "8r", 0.2513, 0.2513, 0.3796]], "relaxed_in": "r²SCAN", "starting_structure": "a guess, made by putting other elements into a known structure and scaling its cell"}, "values": {"mean_charges_e": {"Y": 1.51, "Fe": -0.1, "In": -0.36}, "charges_of_unlike_sites_e": {"In1": -0.5, "In2": -0.51, "In3": -0.49, "In4": -0.22}, "mean_basin_volumes_Å3": {"Y": 17.6, "Fe": 15.6, "In": 25.8}}, "ground_state": {"method": "r²SCAN", "program": "our DFT code", "energy_above_hull_meV_per_atom": 75, "magnetic_order": "antiferromagnetic"}, "notes_on_the_results": {"notes": ["The remaining notes are on the crystal's structure and ground state.", "In its magnetic order, a distortion shifts atoms by up to 0.02 Å, which is averaged out in the structure that is given."]}, "run_times": {"this_property": ["Our DFT code, r²SCAN single point with Bader charges (46 atoms, 98 k-points, spin-polarised): 11 min on 16 vCPUs (Intel Xeon)."]}}